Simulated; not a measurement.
{"material": "amorphous Si₁₀Te₅₀S₄₀", "nominal_atomic_percent": {"S": 40.0, "Si": 10.0, "Te": 50.0}, "how_its_cells_were_made": "A learned potential (a NEP) cooled 6 melts of about 100 atoms (starting temperature 1200 K) at 0.7 K/ps, under 0.3 GPa, and another, PET-MAD, annealed them. VASP, in r²SCAN+rVV10 without spin, then relaxed each glass's atoms and volume at 0 K. The melts were cooled under a load, which was chosen to bring six trial glasses near their measured densities. So fast a quench leaves more disorder than a real glass has, and the composition may really crystallise or unmix.", "cell": "Number 1 of 6. One cell's values scatter about the glass's.", "atoms_in_the_cell": {"S": 40, "Si": 10, "Te": 50}, "structure": {"method": "A learned potential's quench, last relaxed in r²SCAN+rVV10 by our DFT code.", "cubic_cell_side_angstrom": 14.563, "positions_angstrom": {"S": [[12.57, 7.52, 3.24], [7.32, 4.12, 3.2], [11.98, 11.49, 5.96], [12.84, 7.41, 14.41], [10.6, 4.3, 4.22], [12.37, 10.76, 13.07], [1.37, 10.49, 2.53], [9.68, 5.7, 1.19], [7.33, 7.07, 7.51], [4.76, 9.49, 7.56], [1.18, 6.81, 7.63], [10.57, 8.79, 8.07], [11.81, 3.6, 9.67], [8.27, 0.45, 0.33], [0.31, 13.47, 11.88], [2.41, 13.63, 6.48], [10.82, 1.95, 6.68], [13.89, 2.33, 12.11], [6.27, 13.18, 7.17], [9.63, 9.49, 0.29], [2.33, 1.69, 13.09], [9.2, 6.46, 10.41], [1.63, 0.91, 9.69], [7.99, 10.32, 6.36], [8.99, 7.14, 4.35], [2.72, 12.15, 9.44], [1.54, 10.26, 6.48], [14.26, 12.61, 8.43], [10.4, 5.54, 7.38], [13.05, 10.94, 4.3], [7.11, 4.77, 13.39], [9.99, 12.28, 8.51], [12.74, 13.78, 2.04], [7.65, 9.79, 9.58], [10.64, 1.3, 12.17], [14.21, 2.6, 7.24], [12.0, 0.08, 0.32], [4.46, 0.25, 0.83], [12.46, 7.14, 5.27], [12.47, 0.43, 9.39]], "Si": [[0.92, 0.97, 11.71], [1.04, 13.43, 9.89], [12.3, 2.15, 8.13], [1.58, 12.02, 7.63], [6.8, 9.13, 7.71], [10.58, 6.12, 5.35], [9.02, 5.33, 3.19], [9.3, 7.08, 8.43], [12.17, 1.88, 10.9], [9.15, 10.38, 8.15]], "Te": [[5.1, 13.75, 12.59], [9.88, 13.3, 0.25], [7.27, 1.05, 12.51], [13.09, 3.8, 0.95], [6.21, 12.8, 10.25], [4.73, 9.3, 4.97], [5.37, 11.2, 0.9], [4.25, 9.49, 10.97], [7.63, 8.59, 13.79], [11.46, 9.65, 3.0], [7.72, 11.36, 2.46], [2.09, 4.59, 10.66], [7.39, 13.95, 3.37], [8.54, 1.3, 8.01], [12.93, 7.39, 10.66], [5.56, 3.55, 10.13], [2.61, 12.53, 2.76], [1.05, 8.81, 13.75], [14.32, 10.78, 0.66], [7.8, 2.87, 5.53], [2.14, 14.49, 0.34], [5.27, 13.28, 5.02], [5.09, 2.67, 5.99], [3.06, 10.73, 13.11], [13.3, 5.38, 13.13], [13.57, 3.25, 4.97], [8.3, 3.91, 9.55], [10.14, 12.84, 4.97], [4.56, 1.65, 3.18], [0.81, 13.75, 4.66], [1.51, 4.71, 2.31], [4.43, 8.81, 1.93], [11.74, 0.31, 4.04], [5.69, 0.72, 8.49], [1.17, 2.16, 3.64], [11.26, 8.71, 12.97], [10.85, 11.66, 10.77], [14.54, 8.88, 7.83], [9.2, 3.49, 12.57], [10.33, 3.37, 0.83], [8.49, 12.5, 12.11], [5.34, 7.1, 11.93], [3.8, 5.4, 8.77], [5.71, 2.91, 14.02], [1.51, 6.23, 5.19], [4.27, 4.21, 2.15], [0.54, 9.04, 10.77], [3.12, 5.93, 12.96], [4.25, 6.58, 5.11], [6.64, 7.16, 1.32]]}}, "density": {"method": "The volume that VASP's r²SCAN+rVV10 gave after the learned potential's quench.", "known_error": "It was about 4% under the measured density in 32 chalcogenide glasses and films.", "g_per_cm3": 4.27}, "thermal_conductivity": {"method": "Calculated by the harmonic theory of Allen and Feldman, in r²SCAN+rVV10 without spin, by our plane-wave PAW DFT code. That relaxed the cell's atoms again at its volume, to 0.003 eV/Å, and found its force constants by perturbation theory, at 300 eV and Γ. They were interpolated to 4×4×4 wavevectors, with the long-ranged forces of the Born charges. A mode's diffusivity sums its couplings to the others by the heat flux, and we gave that sum's delta function a Gaussian's standard deviation of 0.42 meV, which is four spacings of the lower half of the modes. The modes have Bose–Einstein statistics, and the structure is frozen at every temperature. Anharmonicity, the long free paths of sound waves, any electrons' heat and a film's interfaces are left out.", "known_error": "It usually reads low, and it failed its check on changes. For about 35 chalcogenide glasses and films at room temperature, it gave a median of about 0.75 of the measured value, and 0.6 to 1.15 for eight in ten. Most bulk selenides read about 0.7, as did Ge₂Sb₂Te₅, the best-measured film, while one laboratory's films and two Te-rich glasses mostly read high. It followed the changes among bulk Ge–Ga–Se glasses, but among like tellurides it did worse than assuming none. Other temperatures are unchecked, and many such glasses soften or crystallise below 600 K.", "at_300_k_w_per_m_k": 0.147, "along_x_y_and_z_at_300_k_w_per_m_k": [0.135, 0.119, 0.185], "by_temperature_w_per_m_k": {"100 K": 0.135, "150 K": 0.141, "200 K": 0.144, "250 K": 0.146, "300 K": 0.147, "400 K": 0.148, "500 K": 0.148, "600 K": 0.148}}, "dielectric_response": {"method": "Perturbation theory in r²SCAN+rVV10 by our DFT code, on one shifted k-point, with the ions' part from the harmonic modes at Γ. One soft mode can dominate that part in a cell.", "known_error": "These weren't checked against measurements, and defect levels in a quenched cell's gap can inflate them. In 99 chalcogenide cells the electronic constant was a median 6% above that of a method in VASP, and the static one 9%. In this cell, the program warned that the k-points may be too few for this response.", "electronic_dielectric_constant": 12.0, "static_dielectric_constant": 32.5, "mean_born_charges_e": {"S": -1.62, "Si": 2.87, "Te": 0.72}}, "run_times": ["r²SCAN+rVV10 relaxation, perturbation theory with a field and Allen–Feldman sums in our DFT code (100 atoms): 829 s on 16 vCPUs (AMD EPYC)."]}